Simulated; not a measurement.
{"formula": "CaCu(SeO3)2", "space_group": "C2/c", "property": "effective masses", "method": {"name": "r²SCAN without spin–orbit coupling or phonons, as the bare bands' conductivity masses, averaged over each edge's carriers at 300 K", "program": "The DFT code and BoltzTraP2 26.3.1", "known_error": "We have no test on magnets or on bands as narrow as its electrons' and holes', whose masses depend strongly on the functional, and whose real carriers often hop as small polarons."}, "notes": ["A carrier's mass is the harmonic mean over directions.", "The distance to the next band is the least at one k-point, among the states within 0.1 eV of the edge.", "The masses are averaged over magnetic domains.", "The moments are held in their order, which a real crystal may have lost at 300 K. Another order, even of nearly the same energy, can halve or double a heavy mass.", "Values are capped at 50 mₑ. A heavier mass is only rough, and the interpolation's noise can make it far too light.", "The remaining notes are on the crystal's structure and ground state.", "r²SCAN binds monovalent Cu in oxides too weakly against divalent Cu and the metal, by about 0.1 eV for each Cu atom in our test against measurement. So it makes Cu₂O unstable against CuO and Cu, though the real one is stable.", "r²SCAN can choose the wrong magnetic order, or give one to a crystal that really has none."], "caution": "Some of these results are doubtful; see the notes after them.", "values": {"electron_mass_mₑ": 38, "electron_masses_by_direction_mₑ": {"along b": 14, "at 27° from a": "over 50", "at 2° from [10−1]": "over 50"}, "electron_density_of_states_mass_mₑ": 21, "effective_density_of_conduction_states_at_300_K_per_cm3": 2.4e+21, "distance_to_the_next_conduction_band_of_its_spin_eV": 0.0, "hole_mass_mₑ": 44, "hole_masses_by_direction_mₑ": {"along b": 25, "at 22° from a": "over 50", "at 7° from [10−1]": "over 50"}, "hole_density_of_states_mass_mₑ": 15, "effective_density_of_valence_states_at_300_K_per_cm3": 1.5e+21, "distance_to_the_next_valence_band_of_its_spin_eV": 0.0}, "structure": {"cell": {"a": 7.808, "b": 5.124, "c": 14.175, "beta": 89.73}, "sites": [["Ca", "4e", 0, 0.0669, 0.25], ["Cu", "4a", 0, 0, 0], ["Se", "8f", 0.148, 0.4989, 0.0974], ["O", "8f", 0.0483, 0.2039, 0.6114], ["O", "8f", 0.0272, 0.2926, 0.4135], ["O", "8f", 0.2041, 0.428, 0.2076]], "relaxed_in": "r²SCAN", "starting_structure": "a calculated one from the Open Quantum Materials Database"}, "ground_state": {"method": "r²SCAN", "program": "dft", "energy_above_hull_meV_per_atom": 4, "magnetic_order": "antiferromagnetic"}, "notes_on_the_results": {"notes": ["Electrons: 13.6 mₑ along b, 270 at 27° from a and 700 at 2° from [10−1], with a harmonic mean of 38.0. Their density-of-states mass, with all bands and valleys, is 21.1 mₑ. At the edge's own wavevector, the next band of its spin lies 0.01 eV higher. Among the states within 0.1 eV of the edge, that vertical distance falls to zero.", "Holes: 25.4 mₑ along b, 56 at 22° from a and 92 at 7° from [10−1], with a harmonic mean of 44.0. Their density-of-states mass, with all bands and valleys, is 15.0 mₑ. At the edge's own wavevector, the next band of its spin lies 0.04 eV lower. Among the states within 0.1 eV of the edge, that vertical distance falls to zero.", "The gap of these bands, 1.80 eV, is well under HSE06's, 3.95, but HSE06 can overstate the gaps of such compounds, so either may be the nearer.", "The magnetic cell is twice as large as the crystal's primitive cell. That folds the bands, so the next band can be the same one, brought from another wavevector.", "A check of the slopes at some points suggests that the interpolation makes the holes about 11% too heavy.", "The remaining notes are on the crystal's structure and ground state.", "Without a U, the gap in r²SCAN of a compound with moments on an open d shell can be several times too narrow."]}, "run_times": {"this_property": ["r²SCAN single point with band energies, 7 runs (40 atoms, 96 k-points, spin-polarised): from 1.7 min (bands at 1 k-point) to 3.5 min (bands at 160 k-points) on 16 vCPUs (AMD EPYC), summing to 20 min.", "BoltzTraP2, band interpolation and Boltzmann transport (40 atoms, 14 bands, 103 irreducible k-points): 3 s on 4 vCPUs (AMD EPYC).", "Together these used 5.2 vCPU-hours."]}}